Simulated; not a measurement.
{"formula": "Mn3Si", "space_group": "Fm-3m", "property": "relaxed structure and ground state", "method": {"name": "r²SCAN+D3", "program": "dft", "in_general": "The crystal is relaxed with density functional theory in a plane-wave PAW code, using r²SCAN+D3, with spin. That is r²SCAN, a meta-GGA functional, with the D3(BJ) correction for dispersion forces. DFT starts from a learned potential's guess (PET-MAD or PET-OMat) where that lies near the starting structure, and from the starting structure too where the guess goes far. A few collinear magnetic orders are tried wherever a moment survives, and the relaxation keeps the starting symmetry unless such an order lowers it. All this is at 0 K, for perfectly ordered crystals, without zero-point energy, spin–orbit coupling or a Hubbard U. D3 adds an attraction between pairs of atoms, whose strength goes by their elements and their numbers of neighbours. It is used with Becke–Johnson damping and without its three-body term. D4 has one, but its pair terms differ too, since they depend on charges and have other fitted numbers. In the binding between layers, chains or molecules, that difference outweighed the triples in about half of 38 crystals that we compared. For some elements the pairs' strength can change abruptly with the number of neighbours, which put steps of up to 75 meV per atom in the energies of their measured crystals as we scaled the cells. Such steps turned up with Cr, Mn, Fe, Co, Ni, Ge, Mo, Tc, Ru, Pd, In, Sn, W, Re, Tl and Pb, though seldom with some of them."}, "notes": ["The dispersion term of r²SCAN+D3 can change abruptly with an atom's number of neighbours. As we scaled measured crystals' cells, this put steps of up to 75 meV per atom in the energies of some with Mn. We didn't check this crystal or its elements' references for such a step. One could make its cell and energy wrong."], "values": {"volume_Å3_per_atom": 11.09, "density_g_per_cm3": 7.22, "formation_energy_eV_per_atom": -0.261, "band_gap_eV": 0.0, "magnetic_order": "ferrimagnetic", "net_spin_moment_μB_per_formula_unit": 1.0, "largest_atomic_spin_moment_μB": 3.02}, "structure": {"cell": {"a": 5.619}, "sites": [["Mn", "4a", 0, 0, 0], ["Mn", "8c", 0.25, 0.25, 0.25], ["Si", "4b", 0.5, 0.5, 0.5]], "relaxed_in": "r²SCAN+D3", "starting_structure": "a measured one from the Crystallography Open Database", "before_relaxation": {"space_group": "Fm-3m", "cell": {"a": 5.722}, "sites": [["Mn", "4a", 0, 0, 0], ["Mn", "8c", 0.25, 0.25, 0.25], ["Si", "4b", 0.5, 0.5, 0.5]]}}, "measured": ["Measured at an unlisted temperature: a = 5.722 Å (Acta Chemica Scandinavica, 1960; COD 9015794). The relaxed volume is 5.3% smaller."], "notes_on_the_results": {"notes": ["Relaxed Mn₃Si: space group Fm-3m, 4 atoms in the primitive cell, 11.09 Å³ per atom, 7.22 g/cm³", "Neighbours: Mn1 has 8 Mn at 2.43 Å and 6 Si at 2.81 Å. Mn2 has 4 Si at 2.43 Å and 10 Mn (4 at 2.43 and 6 at 2.81 Å). Si has 14 Mn (8 at 2.43 and 6 at 2.81 Å). The shortest Si–Si distance is 3.97 Å.", "Formation energy: −0.261 eV per atom, from antiferromagnetic δ-Mn (space group Im-3m, not its usual form) and Si (space group Fd-3m).", "Magnetism: ferrimagnetic, with a net moment of 1.00 μB per formula unit (μ₀M = 0.263 T). Spins are opposed in all of the Mn1–Mn2 pairs at 2.43 Å and in none of the Mn2–Mn2 pairs at 2.81 Å. The moments within atomic spheres, whose radii are about 0.4 of each atom's shortest bond and so grow with it, are Mn1 3.02, Mn2 −1.06, Si 0.07 μB.", "This is the lowest state found from 14 collinear starts. On the structure relaxed from parallel spins, rougher runs with fewer k-points give the states these energies in meV per Mn, by the share of pairs that are opposed: parallel on Mn1 with Mn2 opposed, −99; this order (all of Mn1–Mn2 at 2.40 Å and none of Mn2–Mn2 at 2.77 Å), −99; half of Mn1–Mn2 at 2.40 Å and none of Mn2–Mn2 at 2.77 Å (0.6 to 2.9 μB on Mn), −71; parallel (0.7 to 1.6 μB on Mn), 0. With each relaxed and with the full k-points, this state lies 114 meV per Mn below the state that is the list's zero. The list leaves out further states, from −54 up.", "Band gap (r²SCAN+D3): none, so it is a metal. The density of states at the Fermi level, averaged over about 0.1 eV, is 0.50 per eV per atom. Its spin polarisation is 100%, in favour of the majority spin. It is a half-metal: the minority spin has a gap of 1.15 eV, with the Fermi level 0.39 eV above the gap's lower edge."]}, "run_times": {"this_calculation": ["r²SCAN+D3 single point, 15 runs: from 3 s (4 atoms, 9×9×9 k-mesh, light settings) to 12 s (8 atoms, 512 k-points, spin-polarised, light settings) on 4 vCPUs (AMD EPYC), summing to 89 s.", "r²SCAN+D3 relaxation, 5 runs (4 atoms, spin-polarised): from 6 s (1,024 k-points, 6 steps) to 11 s (9×9×9 k-mesh, 9 steps) on 4 vCPUs (AMD EPYC), summing to 39 s.", "r²SCAN+D3 relaxation, 6 runs (spin-polarised): from 4 s (4 atoms, 17×17×17 k-mesh, 2 steps) to 15 s (8 atoms, 490 k-points, 11 steps) on 16 vCPUs (AMD EPYC), summing to 43 s.", "r²SCAN+D3 single point, 2 runs (spin-polarised, light settings): 9 s (4 atoms, 9×9×9 k-mesh) and 1.8 min (8 atoms, 512 k-points) on 4 vCPUs (AMD EPYC).", "r²SCAN+D3 single point with band energies, 2 runs (4 atoms, 17×17×17 k-mesh, spin-polarised): 9 s (bands at 11 k-points) and 11 s (bands at 177 k-points) on 4 vCPUs (AMD EPYC).", "s-dftd3, D3 dispersion energies at several volumes (4 atoms): 1 s on 4 vCPUs (AMD EPYC).", "Together these used 29 vCPU-minutes."]}}